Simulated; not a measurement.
{"material": "amorphous SiO₂/largely crystalline HfO₂ with an oxide layer of 75% B and 25% Li", "family": "dipole layers between amorphous silica and largely crystalline hafnia", "design": {"dopant": "Li", "codopant": "B", "share": 75}, "added_cations_1e14_per_cm2": {"B": 5.44, "Li": 1.81}, "method": "Learned potentials made this structure. NEP89 quenched the two films, and PET-MAD relaxed them, and then, with every mass set to 25 u, melted the middle of the stack at 5000 K, held it at 3200 K for 4.5 ps, cooled it to 1400 K in 9 ps and then to 100 K, and relaxed it. r²SCAN at 500 eV (PAW, Γ point, dipole correction) then relaxed it for up to 12 steps, towards 0.12 eV/Å. Atoms tagged 0 stayed where the potentials put them, and those tagged 2 moved as one body. The undoped stacks' and crystalline oxides' values were calculated beforehand in the DFT code, with the same PAW files. A threshold shift is the vacuum step of a blank, which is the same stack with a layer of HfO₂, less this stack's.", "check_against_measurements": "This method missed its check: for six elements, differences between mean shifts were 0.32 V off, where 0.25 was allowed and predicting no change gives 0.44. That supports a large change's direction, and not its size. The other quantities are unchecked. No measured shift was compared for B. No measured shift was compared for Li.", "limits": "There is no silicon channel, gate metal or fixed charge, and the layer was put at the interface by hand. The potentials have no explicit long-range electrostatics. PET-MAD's energies favour large dipoles more than r²SCAN's do, so it probably exaggerates differences between layers. The slab's free faces can set its gap. The melt's height is fixed by an assumed volume for each oxide, which the added thickness mostly repeats.", "note": "This is one small glass. Its step scatters from glass to glass by 0.6 to 1.2 V, depending on the layer, so only the mean of many is a prediction. A state's shares are as the DFT code divides it among the atoms, and another division would give other shares.", "zero_of_the_shifts": "The blank only adds HfO₂ to HfO₂, which should shift nothing, yet its vacuum step lies 0.26 ± 0.05 V from that of the stack with no layer, for an unknown cause. So the zero of these shifts is unsure by about that much, and those from the blank were mostly more negative than the measured ones.", "threshold_shift_of_all_cells_V": {"mean": -0.619, "standard_error": 0.096, "cells": 128, "mean_from_the_stack_with_no_layer": -0.355}, "r2SCAN": {"vacuum_step_hafnia_less_silica_eV": -1.476, "slab_gap_eV": 4.159, "highest_filled_state_shares": {"Si": 0.0, "O": 0.95, "Hf": 0.05, "Li": 0.0, "B": 0.0}, "lowest_empty_state_shares": {"Si": 0.0, "O": 0.4, "Hf": 0.59, "Li": 0.0, "B": 0.0}, "threshold_shift_V": -0.15, "largest_force_left_eV_per_angstrom": 0.118, "dopants": {"B": {"effective_coordination_number": 2.95, "oxygen_bond_angstrom": 1.376, "share_of_its_oxygens_on_Si": 0.12, "share_of_its_oxygens_on_Hf": 0.82}, "Li": {"effective_coordination_number": 3.84, "oxygen_bond_angstrom": 1.977, "share_of_its_oxygens_on_Si": 0.38, "share_of_its_oxygens_on_Hf": 0.75}}, "Si_O_Si_bridges": 45, "oxygens_on_one_Si": 6, "O_O_bonds": 0}, "structure_from_the_learned_potentials": {"cell_angstrom": [10.5, 10.5, 28.0], "elements": "Si Si O O Si O O Si O Si Si Si O O O O Si Si O O O O Si O O O O O Si O Si O O O O O Si O Si O Si O O O O O O O O O Si O Si Si Si Si O Si O O O O O Si Si O O O O O O Si O O O O O O Hf O O O O O Hf O O Hf O Hf O O Hf O O O Hf Hf O Hf Hf O O Hf O O O O Hf Hf O Hf Hf Hf O O O O Hf O O O O O O O Hf O Hf Hf O O Hf O O O O Hf Hf Hf O Hf O O O Li B O B O O O B O O O Li B B O B O", "tags": "100111101110010111010010101001011010100111000111111010001110000100111010112212212112222221111121121222211212222121211112221111112122212121211122111111111111111111", "positions_angstrom": [[6.285, 3.521, 13.186], [10.06, 7.42, 6.123], [2.42, 7.739, 7.262], [3.678, 8.183, 9.624], [9.088, 7.422, 13.047], [0.628, 3.433, 9.291], [6.253, 5.679, 9.895], [6.4, 3.985, 6.67], [5.818, 10.345, 10.549], [2.574, 1.601, 11.831], [8.36, 2.495, 11.246], [7.18, 6.887, 5.817], [9.618, 8.591, 7.175], [4.186, 1.353, 11.884], [2.889, 2.609, 8.186], [0.632, 9.618, 9.932], [0.582, 3.461, 10.911], [7.556, 4.9, 9.327], [6.654, 5.325, 5.727], [0.036, 4.918, 11.319], [2.307, 5.9, 5.466], [6.117, 7.909, 5.086], [5.001, 5.194, 10.82], [0.992, 3.598, 6.66], [4.099, 4.298, 9.826], [8.722, 7.001, 5.257], [0.243, 7.209, 10.205], [6.251, 1.048, 8.234], [8.091, 9.01, 7.54], [5.454, 4.171, 11.982], [3.432, 8.661, 8.112], [2.196, 0.927, 10.404], [2.04, 1.042, 13.235], [0.709, 1.144, 8.107], [7.899, 3.756, 10.392], [4.889, 4.062, 7.239], [9.676, 6.104, 10.619], [2.571, 5.163, 7.94], [4.986, 8.916, 5.711], [2.099, 8.182, 11.72], [1.579, 0.169, 9.121], [10.116, 8.561, 12.407], [0.806, 8.001, 5.219], [0.138, 6.085, 6.884], [6.625, 2.439, 6.089], [6.068, 0.226, 13.272], [7.951, 1.202, 10.399], [6.568, 4.712, 14.251], [9.956, 2.417, 11.47], [8.87, 5.81, 9.266], [3.619, 7.953, 11.226], [2.778, 10.134, 8.105], [0.635, 8.478, 11.104], [1.266, 2.675, 7.995], [3.678, 4.028, 8.306], [6.469, 0.862, 6.609], [4.224, 6.464, 11.461], [5.088, 0.012, 11.973], [7.593, 2.697, 12.669], [7.447, 4.266, 7.869], [7.717, 10.283, 6.553], [4.834, 8.659, 7.318], [3.55, 8.438, 5.025], [6.948, 0.306, 9.523], [1.484, 5.181, 6.714], [7.299, 7.582, 7.303], [1.999, 3.129, 11.624], [7.807, 9.519, 9.037], [7.828, 7.856, 14.001], [5.354, 0.035, 5.684], [4.409, 9.05, 12.125], [2.321, 7.546, 5.647], [1.223, 7.674, 16.229], [6.665, 0.788, 15.474], [3.694, 4.367, 22.924], [6.14, 7.861, 22.972], [8.064, 0.917, 19.258], [6.459, 6.109, 21.16], [7.576, 0.861, 21.44], [5.018, 4.63, 18.169], [3.739, 6.106, 20.964], [9.618, 6.221, 14.019], [2.565, 7.963, 19.25], [8.993, 9.609, 20.963], [7.577, 4.36, 21.446], [8.947, 7.861, 22.92], [3.693, 0.862, 22.915], [2.328, 7.858, 21.441], [6.135, 0.857, 22.965], [7.904, 6.013, 15.161], [5.693, 10.247, 18.214], [3.74, 2.703, 16.593], [8.993, 9.572, 18.875], [10.33, 7.964, 18.551], [8.941, 0.863, 22.916], [2.976, 6.194, 16.955], [2.408, 1.452, 15.163], [10.241, 6.109, 22.549], [3.344, 9.351, 17.062], [2.328, 4.36, 21.446], [4.993, 9.607, 22.543], [6.458, 2.611, 21.157], [1.213, 9.61, 21.162], [5.129, 4.372, 15.993], [1.681, 3.345, 14.765], [6.138, 4.356, 22.975], [5.376, 8.826, 15.899], [8.987, 2.614, 20.963], [4.99, 6.108, 22.551], [2.325, 0.861, 21.444], [3.738, 2.617, 20.965], [9.211, 6.315, 18.788], [7.58, 7.859, 21.445], [3.256, 2.658, 18.55], [1.209, 6.108, 21.154], [1.321, 2.511, 18.11], [6.864, 3.251, 16.499], [7.898, 9.599, 17.21], [10.031, 2.489, 18.801], [8.945, 4.367, 22.921], [3.741, 9.607, 20.959], [1.208, 2.61, 21.154], [0.107, 0.126, 18.501], [7.756, 7.817, 19.304], [2.642, 4.453, 19.358], [8.586, 6.651, 11.69], [1.293, 9.272, 17.398], [8.842, 2.3, 17.143], [10.24, 9.608, 22.55], [3.628, 6.176, 18.808], [0.89, 7.857, 22.971], [0.884, 0.861, 22.973], [4.99, 2.61, 22.55], [5.673, 2.457, 18.643], [0.888, 4.357, 22.972], [9.928, 4.468, 18.764], [3.697, 7.86, 22.914], [4.087, 9.508, 18.974], [10.239, 2.61, 22.548], [6.552, 7.975, 17.364], [5.105, 7.623, 18.704], [6.906, 1.17, 17.501], [6.464, 9.608, 21.152], [8.987, 6.111, 20.963], [1.227, 0.189, 16.033], [6.745, 9.345, 14.543], [4.271, 9.616, 15.986], [6.037, 6.229, 16.206], [6.016, 1.136, 14.356], [1.617, 5.627, 15.127], [8.905, 4.277, 15.728], [7.171, 4.329, 19.282], [2.388, 4.495, 14.842], [5.495, 2.431, 14.139], [3.723, 4.636, 14.651], [2.967, 0.731, 19.241], [0.023, 4.63, 14.673], [8.244, 3.331, 16.413], [1.944, 6.543, 16.103], [3.993, 0.159, 15.183], [6.052, 3.801, 18.746], [8.316, 6.735, 17.018]]}, "structure_after_r2SCAN": {"cell_angstrom": [10.5, 10.5, 28.0], "elements": "Si Si O O Si O O Si O Si Si Si O O O O Si Si O O O O Si O O O O O Si O Si O O O O O Si O Si O Si O O O O O O O O O Si O Si Si Si Si O Si O O O O O Si Si O O O O O O Si O O O O O O Hf O O O O O Hf O O Hf O Hf O O Hf O O O Hf Hf O Hf Hf O O Hf O O O O Hf Hf O Hf Hf Hf O O O O Hf O O O O O O O Hf O Hf Hf O O Hf O O O O Hf Hf Hf O Hf O O O Li B O B O O O B O O O Li B B O B O", "tags": "100111101110010111010010101001011010100111000111111010001110000100111010112212212112222221111121121222211212222121211112221111112122212121211122111111111111111111", "positions_angstrom": [[6.398, 3.584, 13.112], [10.06, 7.42, 6.123], [2.42, 7.739, 7.262], [3.719, 8.196, 9.618], [9.199, 7.527, 12.959], [0.631, 3.458, 9.267], [6.308, 5.715, 9.854], [6.4, 3.985, 6.67], [5.882, 10.349, 10.536], [2.645, 1.652, 11.772], [8.44, 2.516, 11.198], [7.18, 6.887, 5.817], [9.618, 8.591, 7.175], [4.259, 1.407, 11.8], [2.889, 2.609, 8.186], [0.669, 9.612, 9.876], [0.626, 3.487, 10.884], [7.615, 4.932, 9.303], [6.654, 5.325, 5.727], [0.056, 4.931, 11.298], [2.307, 5.9, 5.466], [6.117, 7.909, 5.086], [5.06, 5.23, 10.779], [0.992, 3.598, 6.66], [4.127, 4.339, 9.809], [8.722, 7.001, 5.257], [0.356, 7.198, 10.178], [6.251, 1.048, 8.234], [8.091, 9.01, 7.54], [5.551, 4.191, 11.907], [3.432, 8.661, 8.112], [2.214, 0.938, 10.387], [2.152, 1.117, 13.198], [0.709, 1.144, 8.107], [8.002, 3.804, 10.368], [4.889, 4.062, 7.239], [9.743, 6.134, 10.572], [2.571, 5.163, 7.94], [4.986, 8.916, 5.711], [2.164, 8.197, 11.704], [1.598, 0.185, 9.104], [10.188, 8.671, 12.316], [0.806, 8.001, 5.219], [0.138, 6.085, 6.884], [6.625, 2.439, 6.089], [6.153, 0.313, 13.202], [8.007, 1.245, 10.333], [6.747, 4.792, 14.136], [10.032, 2.412, 11.438], [8.926, 5.848, 9.221], [3.687, 7.984, 11.224], [2.778, 10.134, 8.105], [0.721, 8.495, 11.05], [1.266, 2.675, 7.995], [3.678, 4.028, 8.306], [6.469, 0.862, 6.609], [4.309, 6.5, 11.454], [5.145, 0.057, 11.942], [7.684, 2.72, 12.621], [7.447, 4.266, 7.869], [7.717, 10.283, 6.553], [4.834, 8.659, 7.318], [3.55, 8.438, 5.025], [6.99, 0.323, 9.506], [1.484, 5.181, 6.714], [7.299, 7.582, 7.303], [2.069, 3.176, 11.551], [7.832, 9.523, 9.033], [7.955, 7.945, 13.931], [5.354, 0.035, 5.684], [4.453, 9.104, 12.118], [2.321, 7.546, 5.647], [1.542, 7.817, 16.099], [6.867, 0.917, 15.354], [3.989, 4.52, 22.776], [6.434, 8.014, 22.824], [8.334, 1.068, 19.112], [6.754, 6.262, 21.012], [7.871, 1.014, 21.292], [5.285, 4.774, 18.05], [4.033, 6.259, 20.816], [9.8, 6.355, 13.912], [2.827, 8.116, 19.093], [9.288, 9.762, 20.815], [7.871, 4.513, 21.298], [9.242, 8.014, 22.772], [3.988, 1.015, 22.767], [2.622, 8.011, 21.293], [6.429, 1.01, 22.817], [8.092, 6.1, 15.049], [5.973, 10.384, 18.074], [3.964, 2.872, 16.476], [9.253, 9.722, 18.726], [10.589, 8.099, 18.387], [9.235, 1.016, 22.768], [3.26, 6.285, 16.783], [2.614, 1.598, 15.08], [10.536, 6.262, 22.401], [3.608, 9.499, 16.942], [2.622, 4.513, 21.298], [5.287, 9.76, 22.395], [6.753, 2.764, 21.009], [1.508, 9.763, 21.014], [5.328, 4.509, 15.86], [1.91, 3.496, 14.634], [6.433, 4.509, 22.827], [5.612, 8.976, 15.77], [9.281, 2.767, 20.815], [5.284, 6.261, 22.403], [2.619, 1.014, 21.296], [4.032, 2.77, 20.817], [9.47, 6.452, 18.631], [7.874, 8.012, 21.297], [3.504, 2.811, 18.429], [1.503, 6.262, 21.006], [1.575, 2.664, 17.978], [7.108, 3.401, 16.372], [8.178, 9.737, 17.053], [10.276, 2.612, 18.653], [9.24, 4.52, 22.773], [4.035, 9.76, 20.811], [1.502, 2.763, 21.006], [0.372, 0.271, 18.392], [8.027, 7.968, 19.158], [2.909, 4.614, 19.217], [8.664, 6.734, 11.628], [1.558, 9.392, 17.3], [9.095, 2.426, 16.982], [10.534, 9.761, 22.402], [3.897, 6.324, 18.648], [1.184, 8.01, 22.823], [1.178, 1.014, 22.825], [5.284, 2.762, 22.402], [5.943, 2.602, 18.504], [1.182, 4.51, 22.824], [10.161, 4.596, 18.607], [3.991, 8.013, 22.766], [4.371, 9.654, 18.834], [10.533, 2.763, 22.4], [6.814, 8.123, 17.215], [5.369, 7.772, 18.56], [7.167, 1.32, 17.35], [6.758, 9.761, 21.004], [9.281, 6.264, 20.815], [1.472, 0.323, 15.953], [6.984, 9.51, 14.441], [4.512, 9.77, 15.867], [6.262, 6.36, 16.089], [6.116, 1.224, 14.283], [1.878, 5.794, 14.935], [9.152, 4.394, 15.57], [7.44, 4.476, 19.141], [2.629, 4.642, 14.67], [5.592, 2.522, 14.077], [3.965, 4.765, 14.476], [3.244, 0.88, 19.101], [0.26, 4.791, 14.523], [8.488, 3.461, 16.264], [2.23, 6.676, 15.931], [4.231, 0.338, 15.089], [6.321, 3.944, 18.605], [8.553, 6.849, 16.886]]}, "run_times": ["melt and quench of 2 cells with the learned potential PET-MAD, 64 runs (162 atoms): 2,270 to 5,914 s each on 4 vCPUs (AMD EPYC, Intel Xeon).", "r²SCAN relaxation, 128 runs (162 atoms): 100 to 643 s each on 16 vCPUs (AMD EPYC, Intel Xeon).", "HSE06 single point, 4 runs (162 atoms): 391 to 588 s each on 16 vCPUs (AMD EPYC)."]}